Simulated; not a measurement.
{"property": "adsorption energy", "adsorbate": "RuO4", "adsorbate_name": "ruthenium tetroxide", "adsorbate_formula": "O4Ru", "surface": "bare anatase TiO₂(101)", "series": ["Adsorption of compounds of Ru on bare anatase TiO₂(101), changing the ligands", "Adsorption of RuO4 on bare oxides, changing the oxide"], "definition": "The energy of the slab with one adsorbate, less those of the relaxed clean slab and the free adsorbate, so that a negative one means binding. It has no zero-point, thermal or spin–orbit term.", "method": "Plane-wave PAW DFT, with a dipole correction and Gaussian smearing of 0.01 eV, extrapolated to none. r²SCAN+rVV10 relaxed the slabs at a cutoff of 570 eV with the Γ point. rev-vdW-DF2, RPBE-D3, HSE06-D3 and ωB97M-V are self-consistent single points on those structures, at 510 eV (570 for ωB97M-V). D3 is the dftd3 library's, with zero damping for RPBE and Becke–Johnson damping for HSE06. The free adsorbate is in a box, at Γ. The DFT code's cutoffs are the middle of a smooth edge, and its single points have its search for lower electronic states. The slab's runs have no spin, and that with the adsorbate was tested for a magnetic state.", "slab": "The slab was cut from the bulk crystal, with 4 corrugated layers, of which the lowest is held. Its back is bare and relaxed. Its cell has 96 O and 48 Ti, and one adsorbate on one side, which is 0.86 per nm².", "search": "The learned potential PET-MAD with D3 and another learned potential proposed poses from 208 starts and 48 further moves. DFT took a few steps in 10 trials, and went on to relax 3. The search was for the whole molecule, and didn't look for its reactions, whose products may lie much lower. Starts were put in contact, so a barrier may lie between the gas and a structure here.", "known_errors": "Against 25 measured energies of small molecules on bare MgO, TiO₂ and ZnO, r²SCAN+rVV10 passed our check. It missed them by 0.12 eV on average (20% of their mean), always binding too strongly, and changes between like cases by 0.08 eV (23%). The other methods' errors in the energies were 9% in rev-vdW-DF2, 17% in RPBE-D3, 24% in HSE06-D3 and 19% in ωB97M-V. None of those adsorbates had Ru, so this case counts as unchecked. In 76 adsorptions of molecules on silicon and, less often, its oxide and nitride, mostly weak ones, the mean differences from our values corrected to CCSD(T) were 8% (0.05 eV) for r²SCAN+rVV10, 10% for rev-vdW-DF2, 12% for ωB97M-V, 15% for RPBE-D3 and 17% for HSE06-D3. In 70 random cases, two searches that were at least as thorough as this one differed by over 0.05 eV in five (by up to 1.2 eV, or about 50%), and in a sixth only one of them found a minimum with the molecule whole. So a lower structure is missed in a few per cent or more. In 25 cases, 1.3 to 2 times the area moved the energy by 0.02 eV on average (1%), and 0.19 at most. In 27 cases on nine crystalline faces, a slab half as thick again moved it by 0.01 eV on average (1%) and 0.08 at most, but on rutile TiO₂(110) the thickness moved it by up to 0.3 eV (12%).", "adsorption_energy_eV": {"r²SCAN+rVV10": -0.84, "rev-vdW-DF2": -0.62, "RPBE-D3": -0.71, "HSE06-D3": -0.81, "ωB97M-V": -0.73}, "agreement": "The 5 functionals agree on the sign. They span 0.22 eV, or 26% of r²SCAN+rVV10's value.", "log10_of_the_desorption_rate_per_s": {"about": "Only an estimate, which takes the binding energy for the barrier. Its prefactor of 1e16 per second is assumed, and could be off by two or three powers of ten. Each 0.1 eV of error in the energy is about another, and r²SCAN+rVV10 mostly binds too strongly, so the true rate is probably higher, and may lie outside the range. A reaction may come first.", "150 °C": {"r²SCAN+rVV10": 6, "range_over_the_functionals": [6, 9]}, "300 °C": {"r²SCAN+rVV10": 9, "range_over_the_functionals": [9, 11]}}, "in_r²SCAN+rVV10": {"geometry": {"about": "A bond here is a distance within 0.4 Å of the sum of two covalent radii, or 0.3 Å with H.", "binding": "2 of its O are each bonded to 1 Ti of the surface.", "bonds_to_the_surface": {"adsorbate O (which had bonds to 1 Ru) to surface Ti (which had bonds to 5 O)": {"ang": [2.45, 2.46], "bond_index_ICOBI": [0.12, 0.12]}}, "height_of_its_lowest_O_over_the_outermost_O_ang": 1.34, "its_most_changed_bonds_free_and_adsorbed_ang": {"Ru–O": [[1.682, 1.698], [1.682, 1.698], [1.682, 1.673], [1.682, 1.676]]}, "largest_move_in_the_slab_but_for_H_ang": {"O": 0.2}, "shortest_distance_to_its_periodic_images_ang": 7.64}, "parts_of_the_energy_eV": {"straining_the_slab": 0.12, "straining_the_adsorbate": 0.02, "joining_the_two_in_those_shapes": -0.98}, "rVV10's_term_within_the_whole_eV": -0.31, "bader_charges_e": {"net_on_the_adsorbate's_atoms": -0.05, "at_its_closest_bonds_before_and_after": {"adsorbate O (which had bonds to 1 Ru)": [-0.61, -0.68], "surface Ti (which had bonds to 5 O)": [2.29, 2.31]}}, "dipole_of_the_free_adsorbate_debye": 0.0, "shift_of_the_vacuum_level_on_adsorption_eV": -0.38, "vibrations": {"about": "Harmonic and unscaled. The slab is fixed but for atoms bonded to the adsorbate (unless 6.5 or more times as heavy as their partner), so some modes are partly the slab's. The zero-point change is with all of it fixed. The adsorbed list has only modes with over 12% of their kinetic energy on the adsorbate. Modes against the surface are rough, and those under 100 cm⁻¹ aren't listed.", "free_per_cm": [987, 986, 986, 966, 363, 363, 363, 336, 336], "adsorbed_per_cm": [993, 989, 939, 930, 366, 363, 352, 343, 337, 328, 315, 159], "change_of_zero_point_energy_on_adsorption_eV": 0.02}, "other_relaxed_structures": [{"binding": "2 of its O are each bonded to 1 Ti of the surface.", "closest_bonds": ["adsorbate O (which had bonds to 1 Ru) to surface Ti (which had bonds to 5 O), 2.44 Å", "adsorbate O (which had bonds to 1 Ru) to surface Ti (which had bonds to 5 O), 2.44 Å"], "energy_from_the_same_zero_eV": -0.8}, {"binding": "1 of its O is bonded to 1 Ti of the surface.", "closest_bonds": ["adsorbate O (which had bonds to 1 Ru) to surface Ti (which had bonds to 5 O), 2.29 Å"], "energy_from_the_same_zero_eV": -0.65}], "structure": {"about": "In Å, from the slab's nearest atom, with z along the outward normal.", "cell_ang": [[11.325, 0.0, 0.0], [0.0, 10.247, 0.0], [0.0, 0.0, 30.0]], "adsorbate": ["Ru 1.90 -1.30 3.12", "O 3.28 -1.01 2.18", "O 0.52 -1.01 2.17", "O 1.89 -2.87 3.71", "O 1.89 -0.23 4.41"], "nearest_atoms_of_the_slab": ["Ti 0.00 0.00 0.00", "Ti 3.81 0.00 0.00", "O 1.90 -0.45 -0.01", "O 1.90 -3.47 0.80", "O 0.04 1.62 0.85", "O 0.01 -1.95 -0.62", "O 3.77 1.62 0.85", "O 3.80 -1.95 -0.61", "O -1.88 -0.51 0.21", "O 5.69 -0.51 0.20", "Ti 1.90 -2.32 -0.68", "O -1.87 -3.51 0.83", "O 5.68 -3.51 0.83", "Ti -1.87 -2.34 -0.59", "Ti 5.68 -2.34 -0.59"]}}, "orbital_levels_from_the_vacuum_eV": {"about": "A thin slab's edges differ from a thick crystal's, and may be those of either face. An empty level within 1.2 eV of the vacuum is left out.", "r²SCAN+rVV10": {"clean_slab_over_the_whole_zone": {"highest_filled": -7.73, "lowest_empty": -4.96}, "free_adsorbate": {"highest_filled": -9.23, "lowest_empty": -5.73}, "clean_slab_on_the_mesh": {"highest_filled": -7.85, "lowest_empty": -4.96}, "with_the_adsorbate_on_the_mesh": {"highest_filled": -7.47, "lowest_empty": -6.2, "shares_of_those_on_the_adsorbate": [0.0, 0.98]}}, "HSE06": {"clean_slab_over_the_whole_zone": {"highest_filled": -8.46, "lowest_empty": -4.55}, "free_adsorbate": {"highest_filled": -10.05, "lowest_empty": -5.56}, "clean_slab_on_the_mesh": {"highest_filled": -8.58, "lowest_empty": -4.55}, "with_the_adsorbate_on_the_mesh": {"highest_filled": -8.15, "lowest_empty": -6.05, "shares_of_those_on_the_adsorbate": [0.0, 0.96]}}}, "runs_below": "They are those on the slab with its adsorbate, and any that ran out of memory. The references' had like inputs, and are left out with their warnings. The first steps were stopped after six on purpose, which the DFT code can call a failure.", "run_times": ["relaxations with a learned potential, and not DFT (149 atoms): 33 s on one shared H100.", "search for poses with the learned potential PET-MAD-S 1.6.0 and D3 (149 atoms): 2,036 s on 16 vCPUs (AMD EPYC).", "r²SCAN+rVV10 first steps from several poses in the DFT code, 3 runs (149 atoms): 200 to 433 s each on 8 vCPUs (AMD EPYC, Intel Xeon).", "r²SCAN+rVV10 relaxation (149 atoms): 53 s on 8 vCPUs (AMD EPYC).", "r²SCAN+rVV10 forces at displaced structures, for vibrations, in the DFT code (149 atoms): 1,738 s on 8 vCPUs (AMD EPYC).", "r²SCAN+rVV10 single point, 3 runs (149 atoms): 443 to 551 s each on 8 vCPUs (AMD EPYC).", "rev-vdW-DF2 and RPBE single points (149 atoms): 59 s on 8 vCPUs (AMD EPYC).", "HSE06 single point (149 atoms): 15 s on one H200.", "ωB97M-V single point (149 atoms): 32 s on one H200."]}